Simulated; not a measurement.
{"formula": "KPtUS3", "space_group": "Cmcm", "property": "orbital make-up of the electronic states", "method": {"name": "r²SCAN, with Löwdin's projections of the states", "program": "our DFT code", "known_error": "In our tests on 61 crystals, our DFT code and VASP agreed within 0.05 eV on a centre and 1 point on a share nine times in ten, but another choice of orbitals often changes a share by 10 to 60% of itself, and typically moves a centre by 0.1 eV, or by 0.3 for an early metal's d and 0.7 for a metal's p."}, "notes": ["Our DFT code projects the states on free atoms' orbitals, made orthogonal by Löwdin's method, and our own script averages over energy, so counts and shares are approximate.", "A shell's centre is the mean energy of the middle 80% of its filled states, over all its element's atoms, and its marks are the means around their 10% and 90% points. Its count includes its share of the bonds, so a formally empty shell has one too.", "Energies are from the Fermi level, and states are counted down to −12 eV, or −17 for K 3p, U 6d and S 3p. A shell may have gaps between its marks, so its centre is a mean and needn't be a level. Weight in a distant band can pull a mark far out, and the centre too.", "In reality the 5f states of U are much changed by spin–orbit coupling and by correlation, which are left out, so their figures are only a rough guide.", "Densities of states are of both spins, and are converged to about 5%, except beside narrow peaks and in dips. Those at the Fermi level are averaged over about 0.1 eV, so beside a steep edge they take in its tail.", "The empty d shell of K isn't projected on, though those of Ca, Sr and Ba are. So the other atoms' figures take in part of that weight, and can read up to about a fifth higher than they would beside one of those three.", "The rest of the states lies in shells that aren't named, such as most elements' outer s, or in no orbital, as between the atoms. Most metals' empty p shells aren't projected on, so their neighbours' counts and shares take in part of that weight.", "The d shell of U is wide enough to take in part of the neighbours' states, so its weight in the filled states and at the Fermi level can be too high.", "These states are calculated without spin–orbit coupling, which would split Pt 5d.", "The remaining notes are on the crystal's structure and ground state.", "A partly filled 5f shell has several states in r²SCAN, and a calculation can end in one that is up to 0.1 eV per atom above the lowest, with another gap and another ranking of the magnetic orders.", "The ground state's moments on uranium are the spins alone, without the orbital moments that spin–orbit coupling brings. The real moments on uranium, and their order, may be quite different, or they may vanish.", "r²SCAN puts the filled 5f levels of uranium too high and the empty ones too low, which can close a gap.", "r²SCAN can give a metal moments that are too large, or that the real one lacks, and can choose the wrong order."], "caution": "The crystal's structure or ground state is in some doubt; see the notes after the results.", "structure": {"cell": {"a": 3.908, "b": 14.187, "c": 10.222}, "sites": [["K", "4c", 0, 0.2539, 0.25], ["Pt", "4c", 0, 0.533, 0.25], ["U", "4a", 0, 0, 0], ["S", "4c", 0, 0.9361, 0.25], ["S", "8f", 0, 0.3725, 0.553]], "relaxed_in": "r²SCAN", "starting_structure": "a calculated one from the Open Quantum Materials Database"}, "values": {"filled_shells": {"K 3p": {"electrons_per_atom": 6.0, "centre_eV": -14.27, "lower_mark_eV": -14.5, "upper_mark_eV": -14.0}, "Pt 5d": {"electrons_per_atom": 8.7, "centre_eV": -3.21, "lower_mark_eV": -5.5, "upper_mark_eV": -0.8}, "U 6d": {"electrons_per_atom": 2.7, "centre_eV": null, "lower_mark_eV": null, "upper_mark_eV": -1.3}, "U 5f": {"electrons_per_atom": 2.9, "centre_eV": -0.94, "lower_mark_eV": -3.2, "upper_mark_eV": -0.2}, "S 3p": {"electrons_per_atom": 4.5, "centre_eV": -3.6, "lower_mark_eV": -5.7, "upper_mark_eV": -1.2}}, "states_at_the_fermi_level_per_eV_per_atom": 0.43, "mean_states_per_eV_per_atom_in_ranges_from_the_fermi_level": {"−1.5 to 0 eV": 0.69, "−0.3 to 0 eV": 0.6, "0 to 0.3 eV": 0.35, "0 to 1.5 eV": 0.67}, "shares_at_the_fermi_level_percent": {"U 5f": 52, "Pt 5d": 21, "S 3p": 20, "U 6d": 5, "the rest": 3}, "states_at_the_fermi_level_per_eV_per_atom_of_its_element": {"Pt 5d": 0.53, "U 6d": 0.13, "U 5f": 1.34, "S 3p": 0.17}}, "ground_state": {"method": "r²SCAN", "program": "our DFT code", "energy_above_hull_meV_per_atom": 51, "magnetic_order": "antiferromagnetic", "kind_of_order_is_decided_in_this_method": false}, "notes_on_the_results": {"notes": ["Part of U 6d lies far down, among the s bands, which pull its lower mark down to −13.3 eV, and can pull its centre too, which comes out at −4.84 eV, so neither is given as a value.", "Within 1.5 eV of the Fermi level the density of states, per eV and atom and averaged over about 0.1 eV, is highest (1.95) at the upper end of that range. Within 1.5 eV of the Fermi level it is lowest (0.22) at +0.65 eV.", "The remaining notes are on the crystal's structure and ground state.", "The magnetic order is undecided, since the lowest states are too close to rank with confidence."]}, "run_times": {"this_property": ["Our DFT code, r²SCAN single point with density of states (24 atoms, 108 k-points, 595-point k-mesh for the density of states, spin-polarised): 1.7 min on 16 vCPUs (AMD EPYC)."]}}